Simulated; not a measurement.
{"formula": "Fr3ZnH5", "space_group": "I4/mcm", "property": "spin–orbit splittings at the band edges", "method": {"name": "r²SCAN with spin–orbit coupling", "program": "dft", "known_error": "In our tests on 11 semiconductors with no atom heavier than tellurium, r²SCAN's split-off energies were typically 5% under the measured ones (in Carrier and Wei, arXiv:cond-mat/0403409), while its gaps are usually too narrow, and its spin splittings have had only one test against measurement (Sakano et al., arXiv:1205.3005)."}, "notes": ["The bands, and so the gap, were made self-consistent with spin–orbit coupling, with no atom moved.", "The crystal has an inversion, which with time reversal keeps every level twofold, so no band's spins are split.", "Coordinates of k are in the reciprocal axes of the conventional cell.", "The remaining notes are on the crystal's structure and ground state.", "Nearly all the compounds of Fr from which the hull is built are copies of like elements' compounds, so a missing competing phase is likelier than usual.", "The gap in r²SCAN is typically 20 to 30% too narrow, by our tests."], "structure": {"cell": {"a": 8.425, "c": 12.433}, "sites": [["Fr", "4a", 0, 0, 0.25], ["Fr", "8h", 0.1788, 0.6788, 0], ["Zn", "4b", 0, 0.5, 0.25], ["H", "4c", 0, 0, 0], ["H", "16l", 0.1129, 0.6129, 0.3281]], "relaxed_in": "r²SCAN", "starting_structure": "a guess, made by putting other elements into another crystal's structure, with its cell estimated from like compounds, by learned potentials and a fit to DFT's volumes"}, "values": {"r²SCAN_gap_without_the_coupling_eV": 2.85, "r²SCAN_gap_with_the_coupling_eV": 2.83, "valence_top_at": "Γ", "conduction_bottom_at": "near k = (0.21, 0.04, 0)", "valence_spin_splitting_meV": 0, "valence_spin_splitting_coefficient_α_eV_Å": 0, "conduction_spin_splitting_meV": 0, "conduction_spin_splitting_coefficient_α_eV_Å": 0}, "ground_state": {"method": "r²SCAN", "program": "dft", "energy_above_hull_meV_per_atom": 0, "magnetic_order": "none"}, "notes_on_the_results": {"notes": ["Without the coupling, neither edge is a threefold level that lies clear of the other bands, so no split-off energy is given."]}, "run_times": {"this_property": ["r²SCAN+SOC single point with band energies (18 atoms, 3×3×3 k-mesh, with a search for the band edges over many further k-points): 5.8 min on 16 vCPUs (Intel Xeon)."]}}